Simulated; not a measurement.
{"formula": "TbNiGe2", "space_group": "Cmcm", "property": "phonon-limited electrical resistivity", "method": {"name": "Harmonic phonons and their coupling to the electrons by linear response in r²SCAN, without spin–orbit coupling, and then the Boltzmann equation, whose result our own script scales to the converged plasma energy", "program": "our DFT code", "known_error": "In our tests it gave 0.35 to 1.6 times the measured resistivities of 37 compounds, and typically 0.85 times, but no crystal in those tests has 4f moments."}, "notes": ["The mesh of phonons stands for a supercell 12 Å wide. The electrons' smearing of 0.4 eV, with which the phonons were calculated, can hide a weak charge-density wave. For the sums over the Fermi surface, the phonons and their coupling were interpolated onto a much denser mesh.", "The resistivity that is given without an axis is the inverse of the conductivity's mean over directions, the mean free path is a mean too, and the plasma energy a root mean square.", "The 4f moments of Tb, which would scatter the carriers too, are left out.", "In our tests on 20 superconductors, λ in r²SCAN was typically 1.5 times the value inferred from experiment.", "The remaining notes are on the crystal's structure and ground state.", "Tb is calculated as trivalent, with its 4f electrons held in the core, so their moment and levels are left out. Its PAW file is pslibrary's, regenerated with an added f projector that was set by agreement with VASP."], "caution": "Some of these results are doubtful; see the notes after them.", "structure": {"cell": {"a": 4.098, "b": 16.622, "c": 4.131}, "sites": [["Tb", "4c", 0, 0.1084, 0.25], ["Ni", "4c", 0, 0.3207, 0.25], ["Ge", "4c", 0, 0.4582, 0.25], ["Ge", "4c", 0, 0.7491, 0.25]], "relaxed_in": "r²SCAN", "starting_structure": "a measured one from the Crystallography Open Database"}, "values": {"resistivity_300K_microohm_cm": 25, "resistivity_by_axis_300K_microohm_cm": {"a": 21, "b": 42, "c": 22}, "resistivity_rise_300K_percent_per_K": 0.36, "resistivity_77K_microohm_cm": 4.5, "resistivity_of_8nm_wire_along_best_of_three_axes_300K_microohm_cm": 36, "current_weighted_mean_free_path_300K_nm": 6.2, "drude_lifetime_300K_fs": 9.0, "electronic_thermal_conductivity_by_wiedemann_franz_300K_W_per_m_K": 29, "plasma_energy_eV": 4.6, "plasma_energy_by_axis_eV": {"a": 5.1, "b": 3.6, "c": 5.0}, "root_mean_square_fermi_speed_1e6_m_per_s": 0.6, "states_of_both_spins_at_fermi_level_per_eV_per_atom": 0.4, "electron_phonon_coupling_lambda": 0.46, "transport_electron_phonon_coupling": 0.48, "phonon_energy_below_which_half_of_the_transport_coupling_lies_meV": 13, "phonon_energy_below_which_half_of_the_resistivity_at_77K_lies_meV": 12}, "ground_state": {"method": "r²SCAN", "program": "our DFT code", "energy_above_hull_meV_per_atom": 0, "magnetic_order_without_4f_moments": "none"}, "notes_on_the_results": {"notes": ["In μΩ cm, the resistivity is 1207 times the transport coupling, λ_tr, over the square of the plasma energy in eV, times 0.97 for how fully 300 K excites the phonons, and times 0.98 for the rest: the current favours the states that scatter least, and the bands change within kT of the Fermi level. The rise with temperature and the value at 77 K are by Ziman's formula, which at 77 K lay 10 to 80% above the full Boltzmann equation in our tests.", "The wire is a square one along a, the best of three directions at right angles, whose walls scatter every electron diffusely. Wires in other directions may differ: in our two tests on cubic metals, they gave up to 7% more in NiAl, and about twice as much in ReO₃.", "The mean free path isn't scaled to the converged plasma energy, and its convergence with the mesh for the Fermi surface wasn't checked. With an eighth of the points on the mesh for the Fermi surface, the resistivity comes out 2% lower, and changes by up to 3% along single directions, and the wire's differs by 1%. The full mesh's density of states is within 3% of the converged one. The phonons' own mesh wasn't refined. The phonons were calculated directly at none of the wavevectors that would double the primitive cell, so an instability there could be missed.", "The remaining notes are on the crystal's structure and ground state.", "Learned potentials relaxed some other structures of this formula and put them higher, and DFT didn't calculate them, so one may still be lower."]}, "run_times": {"this_property": ["Our DFT code, r²SCAN single point, 2 runs (8 atoms): 10 s (72 k-points) and 31 s (576 k-points) on 4 vCPUs (Intel Xeon).", "Our DFT code, r²SCAN relaxation (8 atoms, 270 k-points, 4 steps): 13 s on 16 vCPUs (Intel Xeon).", "Our DFT code, r²SCAN DFPT electron–phonon coupling with its ground state, Boltzmann resistivity and Eliashberg equations (8 atoms, 405 k-points, 15-point q-mesh, 7,680-point fine k- and q-mesh): 25 min on 60 vCPUs (Intel Xeon).", "Together these used 25 vCPU-hours."]}}